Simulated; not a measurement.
{"formula": "NaBa4Sb3O12", "space_group": "Im-3m", "property": "orbital make-up of the electronic states", "method": {"name": "r²SCAN, with Löwdin's projections of the states", "program": "our DFT code", "known_error": "In our tests on 61 crystals, our DFT code and VASP agreed within 0.05 eV on a centre and 1 point on a share nine times in ten, but another choice of orbitals often changes a share by 10 to 60% of itself, and typically moves a centre by 0.1 eV, or by 0.3 for an early metal's d and 0.7 for a metal's p."}, "notes": ["Our DFT code projects the states on free atoms' orbitals, made orthogonal by Löwdin's method, and our own script averages over energy, so counts and shares are approximate.", "A shell's centre is the mean energy of the middle 80% of its filled states, over all its element's atoms, and its marks are the means around their 10% and 90% points. Its count includes its share of the bonds, so a formally empty shell has one too.", "What a shell has below the lowest energy that is counted, as in the 2s bands of N, O and F, is left out, so its count can be short.", "Energies are from the valence-band top, and states are counted down to −12 eV, or −17 for Ba 5p and Sb 5s. A shell may have gaps between its marks, so its centre is a mean and needn't be a level. Weight in a distant band can pull a mark far out, and the centre too.", "The shares of the highest filled and the lowest empty state are means over any states that are degenerate with them. Those within 0.3 eV can differ, since a flatter band nearby can outweigh that state.", "The rest of the states lies in shells that aren't named, such as most elements' outer s, or in no orbital, as between the atoms. Most metals' empty p shells aren't projected on, so their neighbours' counts and shares take in part of that weight.", "The empty d shell of Ba is projected on for the shares, and not for the counts.", "The d shell of Ba is wide enough to take in part of the neighbours' states, so its weight in the filled states can be too high.", "These states are calculated without spin–orbit coupling, which would split Ba 5p and Sb 5p.", "The remaining notes are on the crystal's structure and ground state.", "The gap in r²SCAN is typically 20 to 30% too narrow, by our tests."], "structure": {"cell": {"a": 8.3}, "sites": [["Na", "2a", 0, 0, 0], ["Ba", "8c", 0.25, 0.25, 0.25], ["Sb", "6b", 0, 0.5, 0.5], ["O", "12d", 0.25, 0, 0.5], ["O", "12e", 0.2724, 0, 0]], "relaxed_in": "r²SCAN", "starting_structure": "a measured one from the Crystallography Open Database"}, "values": {"filled_shells": {"Ba 5p": {"electrons_per_atom": 5.9, "centre_eV": -10.31, "lower_mark_eV": -10.6, "upper_mark_eV": -9.4}, "Sb 5s": {"electrons_per_atom": 0.7, "centre_eV": -7.65, "lower_mark_eV": -9.3, "upper_mark_eV": -4.6}, "Sb 5p": {"electrons_per_atom": 1.1, "centre_eV": -4.36, "lower_mark_eV": -7.2, "upper_mark_eV": -2.2}, "O 2p": {"electrons_per_atom": 5.2, "centre_eV": -1.75, "lower_mark_eV": -5.1, "upper_mark_eV": -0.4}}, "shares_within_0.3_eV_of_the_valence_band_top_percent": {"O 2p": 97, "Ba 5d": 1, "the rest": 2}, "shares_within_0.3_eV_of_the_conduction_band_bottom_percent": {"Sb 5s": 37, "O 2p": 33, "Ba 5d": 3, "the rest": 27}, "shares_of_the_highest_filled_state_percent": {"O 2p": 99, "the rest": 1}, "shares_of_the_lowest_empty_state_percent": {"Sb 5s": 37, "O 2p": 30, "Ba 5d": 3, "the rest": 30}}, "ground_state": {"method": "r²SCAN", "program": "our DFT code", "energy_above_hull_meV_per_atom": 0, "magnetic_order": "none"}, "notes_on_the_results": {"notes": ["The highest energy at which Ba 5p holds most of the states is −9.99 eV, and the next band begins 0.80 eV above that."]}, "run_times": {"this_property": ["Our DFT code, r²SCAN single point with density of states, 2 runs (20 atoms, 5×5×5 k-mesh, 10×10×10 k-mesh for the density of states): 10 to 28 s each on 16 vCPUs (AMD EPYC).", "Of these, the runs added for the analysis of the shells (methods run: r²SCAN) used 2.7 vCPU-minutes.", "Of these, the runs added for the analysis of the band edges (methods run: r²SCAN) used 7.5 vCPU-minutes.", "A calculation may also rest on runs that weren't added for it."]}}